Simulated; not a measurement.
{"series": "A surface atom takes its neighbour's end group and leaves with two (the surface: Si(100)-(2×1), with one X on each dimer atom; the site: 1; the atom's end groups: X; the atom's bonds to the solid: 3; the atom's replaced neighbours: 1 Ge; the group that moves: X)", "what_changes": "the halogen X", "about": "These values are gathered from the members' own records, and the series may have further members that aren't given here. A pair of members is compared in the methods that have both. The methods disagree on it if two put it in opposite orders, each by more than any stated margin, and it's otherwise too close to tell if one is within that margin. Signs are counted likewise. A percentage is null where the mean size is within the margin. Agreement between methods doesn't show that they're right.", "quantities": [{"quantity": "the largest rise on the whole way from the reactants to the products, any desorption included, in eV", "methods_and_checks": ["Plane-wave PAW DFT on slabs in the DFT code, with no zero-point terms. A learned potential proposed the structures, r²SCAN+rVV10 converged them, and any other method is a single point on those. Against seven measured activation energies of eliminations from silanes, halodisilanes and germanes in the gas, r²SCAN+rVV10 with zero-point terms was off by 0.18 eV on average (8%), and missed our mark on the changes between like reactions (0.28 eV off, or about 100% of their mean size). On those molecules ωB97M-V (7%) and CCSD(T) (5%) met our marks. Taking SiF₂, SiCl₂, GeCl₂ or GeBr₂ out of a whole dimer on a perfect (100) terrace needed about twice the energy that their measured desorption temperatures imply (2.1 eV or 93% more, for an assumed prefactor of 10¹⁴ per second), which missed our mark, so a real face probably loses them by another route. RPBE has no dispersion term, so can put a state that dispersion binds, as it does a large adsorbed molecule, far too high. The methods' agreement is therefore also counted without it."], "members": [{"member": "F", "note": "Its own record lists a doubt.", "r²SCAN+rVV10": 4.75, "HSE06-D3(BJ)": 4.77, "rev-vdW-DF2": 3.92, "RPBE": 3.87}, {"member": "Cl", "note": "Its own record lists a doubt.", "r²SCAN+rVV10": 5.42, "HSE06-D3(BJ)": 5.62, "rev-vdW-DF2": 4.63, "RPBE": 4.21}], "agreement": {"margin": 0.03, "all methods but RPBE": {"on_each_member's_sign": {"agree": 2, "disagree": 0}, "on_each_pair's_order": {"agree": 1, "disagree": 0}}, "all methods": {"on_each_member's_sign": {"agree": 2, "disagree": 0}, "on_each_pair's_order": {"agree": 1, "disagree": 0}}, "HSE06-D3(BJ) against r²SCAN+rVV10": {"on_each_member's_sign": {"agree": 2, "disagree": 0}, "on_each_pair's_order": {"agree": 1, "disagree": 0}, "mean_difference": 0.11, "mean_absolute_difference_as_percent_of_the_mean_size": 2.2, "mean_absolute_difference_in_changes_between_members_as_percent_of_their_mean_size": 26.9}, "rev-vdW-DF2 against r²SCAN+rVV10": {"on_each_member's_sign": {"agree": 2, "disagree": 0}, "on_each_pair's_order": {"agree": 1, "disagree": 0}, "mean_difference": -0.81, "mean_absolute_difference_as_percent_of_the_mean_size": 15.9, "mean_absolute_difference_in_changes_between_members_as_percent_of_their_mean_size": 6.0}, "RPBE against r²SCAN+rVV10": {"on_each_member's_sign": {"agree": 2, "disagree": 0}, "on_each_pair's_order": {"agree": 1, "disagree": 0}, "mean_difference": -1.04, "mean_absolute_difference_as_percent_of_the_mean_size": 20.6, "mean_absolute_difference_in_changes_between_members_as_percent_of_their_mean_size": 49.3}}}, {"quantity": "the reaction energy, in eV", "methods_and_checks": ["Plane-wave PAW DFT on slabs in the DFT code, with no zero-point terms. A learned potential proposed the structures, r²SCAN+rVV10 converged them, and any other method is a single point on those. Against seven measured activation energies of eliminations from silanes, halodisilanes and germanes in the gas, r²SCAN+rVV10 with zero-point terms was off by 0.18 eV on average (8%), and missed our mark on the changes between like reactions (0.28 eV off, or about 100% of their mean size). On those molecules ωB97M-V (7%) and CCSD(T) (5%) met our marks. Taking SiF₂, SiCl₂, GeCl₂ or GeBr₂ out of a whole dimer on a perfect (100) terrace needed about twice the energy that their measured desorption temperatures imply (2.1 eV or 93% more, for an assumed prefactor of 10¹⁴ per second), which missed our mark, so a real face probably loses them by another route. RPBE has no dispersion term, so can put a state that dispersion binds, as it does a large adsorbed molecule, far too high. The methods' agreement is therefore also counted without it."], "members": [{"member": "F", "note": "Its own record lists a doubt.", "r²SCAN+rVV10": 4.75, "HSE06-D3(BJ)": 4.77, "rev-vdW-DF2": 3.92, "RPBE": 3.5}, {"member": "Cl", "note": "Its own record lists a doubt.", "r²SCAN+rVV10": 5.42, "HSE06-D3(BJ)": 5.62, "rev-vdW-DF2": 4.63, "RPBE": 3.78}], "agreement": {"margin": 0.03, "all methods but RPBE": {"on_each_member's_sign": {"agree": 2, "disagree": 0}, "on_each_pair's_order": {"agree": 1, "disagree": 0}}, "all methods": {"on_each_member's_sign": {"agree": 2, "disagree": 0}, "on_each_pair's_order": {"agree": 1, "disagree": 0}}, "HSE06-D3(BJ) against r²SCAN+rVV10": {"on_each_member's_sign": {"agree": 2, "disagree": 0}, "on_each_pair's_order": {"agree": 1, "disagree": 0}, "mean_difference": 0.11, "mean_absolute_difference_as_percent_of_the_mean_size": 2.2, "mean_absolute_difference_in_changes_between_members_as_percent_of_their_mean_size": 26.9}, "rev-vdW-DF2 against r²SCAN+rVV10": {"on_each_member's_sign": {"agree": 2, "disagree": 0}, "on_each_pair's_order": {"agree": 1, "disagree": 0}, "mean_difference": -0.81, "mean_absolute_difference_as_percent_of_the_mean_size": 15.9, "mean_absolute_difference_in_changes_between_members_as_percent_of_their_mean_size": 6.0}, "RPBE against r²SCAN+rVV10": {"on_each_member's_sign": {"agree": 2, "disagree": 0}, "on_each_pair's_order": {"agree": 1, "disagree": 0}, "mean_difference": -1.45, "mean_absolute_difference_as_percent_of_the_mean_size": 28.4, "mean_absolute_difference_in_changes_between_members_as_percent_of_their_mean_size": 58.2}}}]}